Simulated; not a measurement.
{"formula": "La7Pt2Ge2", "space_group": "Imm2", "property": "Bader charges", "method": {"name": "r²SCAN, with Bader's analysis of the density", "program": "our DFT code", "known_error": "In our tests on over 100 crystals, our DFT code's and VASP's mean charges of an element differed by 0.01 e in the median, and by about 0.3 e at most, in perchlorates, where our DFT code's match a calculation with all the electrons."}, "notes": ["Sites are numbered by element in the order of the structure's list, and are given only where an element's atoms differ by 0.05 e or more.", "A Bader charge is not an oxidation state: in a salt it's usually smaller, and in an alloy it also counts how the atoms share the space.", "Our own script averages the atoms' charges, and gives any maximum of the density on a bond between two like atoms of a non-metal or metalloid to those atoms.", "Electrons between the atoms, as in an electride, count as an atom's unless the density has a maximum there.", "The values leave out spin–orbit coupling.", "The remaining notes are on the crystal's structure and ground state.", "r²SCAN can give a metal moments that are too large, or that the real one lacks, and can choose the wrong order."], "structure": {"cell": {"a": 4.406, "b": 14.789, "c": 10.03}, "sites": [["La", "2a", 0, 0, 0], ["La", "4d", 0, 0.1132, 0.4054], ["La", "4d", 0, 0.3193, 0.6327], ["La", "4d", 0, 0.371, 0.2352], ["Pt", "2a", 0, 0, 0.6682], ["Pt", "2b", 0, 0.5, 0.7393], ["Ge", "4d", 0, 0.2293, 0.9282]], "relaxed_in": "r²SCAN", "starting_structure": "a calculated one from the Alexandria database"}, "values": {"mean_charges_e": {"La": 1.13, "Pt": -2.03, "Ge": -1.91}, "charges_of_unlike_sites_e": {"La1": 1.13, "La2": 1.19, "La3": 0.99, "La4": 1.19}, "mean_basin_volumes_Å3": {"La": 26.7, "Pt": 35.2, "Ge": 34.6}}, "ground_state": {"method": "r²SCAN", "program": "our DFT code", "energy_above_hull_meV_per_atom": 72, "magnetic_order": "ferromagnetic"}, "run_times": {"this_property": ["Our DFT code, r²SCAN single point with Bader charges (11 atoms, 384 k-points, spin-polarised): 1.7 min on 16 vCPUs (AMD EPYC)."]}}